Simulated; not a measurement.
{"formula": "Tl3VBr6", "space_group": "P2_1/c", "property": "electric field gradients and quadrupole couplings", "method": {"name": "r²SCAN+U+rVV10 (U = 1 eV on V)", "program": "dft", "known_error": "In our tests on 74 crystals, none a known magnet or with a U, 83 quadrupole couplings lay typically 10% from the measured ones, but small ones can be far off, and in four salts with nearly degenerate d orbitals Fe's Mössbauer splittings were mostly 1.6 to 3 times too large."}, "notes": ["The gradients are for atoms at rest. Vzz is the tensor's principal value of largest size. A coupling is the size of eQVzz/h, for the isotope's tabulated quadrupole moment Q (Stone, IAEA, INDC(NDS)-0833, 2021). A site's number counts its element's sites in the structure's order.", "Spin–orbit coupling is left out, which can move the gradients at and beside Tl. In our tests it moved some heavy elements' by next to nothing, and Bi's in Bi₂Se₃ by over half.", "We haven't compared a gradient at Tl1 and Tl2 with measurement, so the known error doesn't cover it.", "The gradients are those of the magnetic state, whose order, uneven filling of the orbitals or slight distortion can give a site a gradient or an asymmetry that the structure's symmetry forbids. Where it makes a site's atoms differ, the largest is given. An NQR line leaves out the hyperfine field of that order, which would split it.", "The remaining notes are on the crystal's structure and ground state.", "In our tests on five chlorides and bromides, the gap in r²SCAN with a U was up to 1.5 eV too narrow.", "r²SCAN+U+rVV10 can choose the wrong magnetic order, or give one to a crystal that really has none."], "caution": "Some of these results are doubtful; see the notes after them.", "values": {"sites": {"Tl1": {"Vzz_1e21_V_per_m2": 6.13, "asymmetry": 0.5}, "Tl2": {"Vzz_1e21_V_per_m2": 4.13, "asymmetry": 0.89}, "V": {"Vzz_1e21_V_per_m2": 6.91, "asymmetry": 0.29, "isotope": "51V", "quadrupole_coupling_size_MHz": 8.69, "highest_NQR_line_MHz": 1.85}, "Br1": {"Vzz_1e21_V_per_m2": 17.2, "asymmetry": 0.35, "Vzz_axis": "towards a neighbouring V", "isotope": "79Br", "quadrupole_coupling_size_MHz": 128, "highest_NQR_line_MHz": 65.5}, "Br2": {"Vzz_1e21_V_per_m2": 20.8, "asymmetry": 0.37, "Vzz_axis": "towards a neighbouring V", "isotope": "79Br", "quadrupole_coupling_size_MHz": 156, "highest_NQR_line_MHz": 79.6}, "Br3": {"Vzz_1e21_V_per_m2": 16.6, "asymmetry": 0.55, "Vzz_axis": "towards a neighbouring V", "isotope": "79Br", "quadrupole_coupling_size_MHz": 124, "highest_NQR_line_MHz": 65.1}}}, "structure": {"cell": {"a": 7.133, "b": 8.359, "c": 12.335, "beta": 120.28}, "sites": [["Tl", "2a", 0, 0, 0], ["Tl", "4e", 0.1956, 0.0929, 0.7486], ["V", "2d", 0.5, 0, 0.5], ["Br", "4e", 0.1589, 0.1509, 0.4616], ["Br", "4e", 0.2944, 0.7334, 0.4338], ["Br", "4e", 0.408, 0.053, 0.2748]], "relaxed_in": "r²SCAN+U+rVV10 (U = 1 eV on V)", "starting_structure": "a calculated one from the Alexandria database"}, "ground_state": {"method": "r²SCAN+U+rVV10", "program": "dft", "energy_above_hull_meV_per_atom": 21, "magnetic_order": "ferromagnetic", "kind_of_order_is_decided_in_this_method": false}, "notes_on_the_results": {"notes": ["By Löwdin's projections, Br1's p orbital along the axis of Vzz holds 1.71 electrons, and the two across it 1.83 each on average; Br2's p orbital along the axis of Vzz holds 1.68 electrons, and the two across it 1.86 each on average; Br3's p orbital along the axis of Vzz holds 1.70 electrons, and the two across it 1.83 each on average. These counts move charge from anions to cations, so they compare only between sites with like neighbours, and to about 0.03 electron. In our tests an imbalance of under 0.2 electron followed the gradient poorly.", "Where the asymmetry is near 1, Vzz's sign and axis say little.", "The remaining notes are on the crystal's structure and ground state.", "The magnetic order is undecided, since the lowest states are too close to rank with confidence. The spins lie 7.1 Å or more apart and hardly couple, so they would be paramagnetic at all but the lowest temperatures.", "The electrons with a U may settle in several states, and this is the lowest that a search found in this cell."]}, "run_times": {"this_property": ["r²SCAN+U+rVV10 single point with electric field gradients (20 atoms, 72 k-points, spin-polarised): 78 s on 16 vCPUs (Intel Xeon).", "r²SCAN+U+rVV10 single point (20 atoms, 72 k-points, spin-polarised): 42 s on 16 vCPUs (AMD EPYC).", "Together these used 32 vCPU-minutes."]}}